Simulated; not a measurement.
{"formula": "Na3AmI6", "space_group": "C2", "property": "electric field gradients and quadrupole couplings", "method": {"name": "r²SCAN+rVV10", "program": "dft", "known_error": "In our tests on 74 crystals, none a known magnet or with a U, 83 quadrupole couplings lay typically 10% from the measured ones, but small ones can be far off, and in four salts with nearly degenerate d orbitals Fe's Mössbauer splittings were mostly 1.6 to 3 times too large."}, "notes": ["The gradients are for atoms at rest. Vzz is the tensor's principal value of largest size. A coupling is the size of eQVzz/h, for the isotope's tabulated quadrupole moment Q (Stone, IAEA, INDC(NDS)-0833, 2021). A site's number counts its element's sites in the structure's order.", "Spin–orbit coupling is left out, which can move the gradients at and beside Am and I. In our tests it moved some heavy elements' by next to nothing, and Bi's in Bi₂Se₃ by over half.", "The gradients are those of the magnetic state, whose order, uneven filling of the orbitals or slight distortion can give a site a gradient or an asymmetry that the structure's symmetry forbids. Where it makes a site's atoms differ, the largest is given. An NQR line leaves out the hyperfine field of that order, which would split it.", "The remaining notes are on the crystal's structure and ground state.", "Nearly all the compounds of Am from which the hull is built are copies of like elements' compounds, so a missing competing phase is likelier than usual.", "A partly filled 5f shell has several states in r²SCAN, and a calculation can end in one that is up to 0.1 eV per atom above the lowest, with another gap and another ranking of the magnetic orders. In our tests against measurement, r²SCAN bound trivalent americium too weakly, by about 0.8 eV for each Am atom, and tetravalent by 0.4. So it can make americium divalent where it really isn't.", "The ground state's moments on americium are the spins alone, without the orbital moments that spin–orbit coupling brings. In trivalent americium, the usual kind, the orbital moment cancels the spin, so americium may really have no moment.", "r²SCAN puts the filled 5f levels of americium too high and the empty ones too low, so the real gap may be much wider than r²SCAN's, as it was by 1.5 to 2 eV in our tests of three dioxides.", "r²SCAN+rVV10 can choose the wrong magnetic order, or give one to a crystal that really has none."], "caution": "Some of these results are doubtful; see the notes after them.", "structure": {"cell": {"a": 7.866, "b": 13.573, "c": 7.602, "beta": 110.25}, "sites": [["Na", "2a", 0, 0, 0], ["Na", "2a", 0, 0.3361, 0], ["Na", "2b", 0, 0.8365, 0.5], ["Am", "2a", 0, 0.6668, 0], ["I", "4c", 0.2463, 0.8302, 0.2487], ["I", "4c", 0.2444, 0.6683, 0.7561], ["I", "4c", 0.2476, 0.5047, 0.249]], "relaxed_in": "r²SCAN+rVV10", "starting_structure": "a guess, made by putting other elements into another crystal's structure, with its cell estimated from like compounds, by learned potentials and a fit to DFT's volumes"}, "values": {"sites": {"Na1": {"Vzz_1e21_V_per_m2": -0.073, "asymmetry": 0.97, "isotope": "23Na", "quadrupole_coupling_size_MHz": 0.184, "highest_NQR_line_MHz": 0.106}, "Na2": {"Vzz_1e21_V_per_m2": 0.187, "asymmetry": 0.41, "isotope": "23Na", "quadrupole_coupling_size_MHz": 0.471, "highest_NQR_line_MHz": 0.242}, "Na3": {"Vzz_1e21_V_per_m2": -0.161, "asymmetry": 0.48, "isotope": "23Na", "quadrupole_coupling_size_MHz": 0.404, "highest_NQR_line_MHz": 0.21}, "Am": {"Vzz_1e21_V_per_m2": null}, "I1": {"Vzz_1e21_V_per_m2": -8.6, "asymmetry": 0.84, "Vzz_axis": "towards a neighbouring Na", "isotope": "127I", "quadrupole_coupling_size_MHz": 143, "highest_NQR_line_MHz": 38.9}, "I2": {"Vzz_1e21_V_per_m2": 10.3, "asymmetry": 0.85, "Vzz_axis": "at 14° to its shortest bond (to Am)", "isotope": "127I", "quadrupole_coupling_size_MHz": 171, "highest_NQR_line_MHz": 46.4}, "I3": {"Vzz_1e21_V_per_m2": 13.9, "asymmetry": 0.18, "Vzz_axis": "along its bonds to Am and Na", "isotope": "127I", "quadrupole_coupling_size_MHz": 231, "highest_NQR_line_MHz": 69.0}}}, "ground_state": {"method": "r²SCAN+rVV10", "program": "dft", "energy_above_hull_meV_per_atom": 19, "magnetic_order": "antiferromagnetic", "kind_of_order_is_decided_in_this_method": false}, "notes_on_the_results": {"notes": ["In 10²¹ V/m², Vzz comes out as +3.93 (asymmetry 0.08) at Am. That isn't given as a value, since the f shell may be partly filled, and this calculation can't be relied on for which of its orbitals are filled.", "By Löwdin's projections, I1's p orbital along the axis of Vzz holds 1.86 electrons, and the two across it 1.80 each on average; I2's p orbital along the axis of Vzz holds 1.74 electrons, and the two across it 1.85 each on average; I3's p orbital along the axis of Vzz holds 1.75 electrons, and the two across it 1.86 each on average. These counts move charge from anions to cations, so they compare only between sites with like neighbours, and to about 0.03 electron. In our tests an imbalance of under 0.2 electron followed the gradient poorly.", "Where the asymmetry is near 1, Vzz's sign and axis say little.", "The remaining notes are on the crystal's structure and ground state.", "The magnetic order is undecided, since the lowest states are too close to rank with confidence. The spins lie 7.6 Å or more apart and hardly couple, so they would be paramagnetic at all but the lowest temperatures.", "The gap depends on the order: in r²SCAN+rVV10 and on the same k-points, another state, with a net moment of 6.0 μB per formula unit, has a gap that is 0.14 eV narrower.", "The ground state's band edges weren't searched for again with spin–orbit coupling, so its gap with that may be too wide."]}, "run_times": {"this_property": ["r²SCAN+rVV10 single point with electric field gradients (20 atoms, 72 k-points, spin-polarised): 8.9 min on 16 vCPUs (Intel Xeon).", "r²SCAN+rVV10 single point (20 atoms, 72 k-points, spin-polarised): 12 min on 16 vCPUs (Intel Xeon).", "Together these used 5.5 vCPU-hours."]}}